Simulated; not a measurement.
{"formula": "TbAgTe2", "space_group": "P-42_1m", "property": "dielectric response", "method": {"name": "r²SCAN perturbation theory for the field, and r²SCAN+rVV10 finite displacements for the vibrations, at 0 K", "program": "our DFT code", "known_error": "In our tests against measurements, in r²SCAN, electronic permittivities over 5, in transition metals' compounds, were typically 16% too high (12 crystals), and static ones under 20 in those compounds were 13% off (10, mostly measured at room temperature), but no tested crystal had 4f in the core without being an oxide."}, "notes": ["In our tests on crystals that have gaps under 1.5 eV and no Pb or Bi, the electronic permittivity was up to 40% off.", "The indices and the reflectance, at normal incidence, hold well below the gap and above the vibrations, and the polarisability is by Clausius and Mossotti's relation. A single permittivity is a mean over directions, and the single index and the reflectance follow from the mean electronic permittivity. The principal indices are listed lowest first, and the birefringence is their spread.", "Tensors have x along a and y in the plane of a and b, and a Born tensor is that of the atom at its site's listed position, with a row for each direction of the field.", "The listed frequencies are harmonic, at Γ and transverse, with each degenerate set given once. Stability away from Γ wasn't calculated.", "The static permittivity is for a cell that keeps its shape, so it leaves out any part from a piezoelectric strain.", "The values leave out spin–orbit coupling.", "The remaining notes are on the crystal's structure and ground state.", "Tb is calculated as trivalent, with its 4f electrons held in the core, so their moment and levels are left out. Its PAW file is pslibrary's, regenerated with an added f projector that was set by agreement with VASP.", "r²SCAN+rVV10 puts Cu's and Ag's filled d levels too high, so such a compound's gap is typically 0.6 to 1.1 eV too narrow, and can close.", "The ground state's values with spin–orbit coupling are our DFT code's without it, plus the changes that VASP finds in r²SCAN, since our DFT code can't add it with our PAW files that hold 4f electrons in the core."], "caution": "Some of these results are doubtful; see the notes after them.", "values": {"static_permittivity": 17.8, "electronic_permittivity": 9.96, "ionic_permittivity": 7.87, "refractive_index": 3.16, "principal_refractive_indices": [3.066, 3.2, 3.2], "birefringence": 0.135, "reflectance_below_the_gap": 0.269, "electronic_polarisability_Å3_per_formula_unit": 21.0, "static_permittivity_tensor": [[18.3, 0, 0], [0, 18.3, 0], [0, 0, 16.9]], "electronic_permittivity_tensor": [[10.2, 0, 0], [0, 10.2, 0], [0, 0, 9.4]], "born_charges_e": [{"site": "Ag", "mean": 1.01, "tensor": [[1.13, 0.1, 0], [-0.1, 1.13, 0], [0, 0, 0.77]]}, {"site": "Tb", "mean": 4.42, "tensor": [[4.33, -0.33, 0], [-0.33, 4.33, 0], [0, 0, 4.59]]}, {"site": "Te", "mean": -2.71, "tensor": [[-2.73, -0.97, -0.09], [-0.97, -2.73, -0.09], [0.04, 0.04, -2.68]]}], "infrared_active_frequencies_cm-1": [40, 67, 74, 102, 109, 118, 128, 146, 154], "permittivity_that_each_adds": [0.88, 0.05, 0.01, 0.21, 2.14, 2.44, 0.11, 1.99, 0.06], "other_optical_frequencies_cm-1": [40, 54, 79, 109, 130, 134], "highest_polar_longitudinal_frequency_cm-1": 172}, "structure": {"cell": {"a": 7.106, "c": 4.643}, "sites": [["Ag", "2a", 0, 0, 0], ["Tb", "2c", 0, 0.5, 0.1949], ["Te", "4e", 0.2031, 0.7031, 0.7099]], "relaxed_in": "r²SCAN+rVV10", "starting_structure": "a calculated one from the Materials Project"}, "ground_state": {"method": "r²SCAN+rVV10", "program": "our DFT code", "energy_above_hull_meV_per_atom": 0, "magnetic_order_without_4f_moments": "none"}, "repeats": [{"of": "the dielectric response", "report": ["VASP calculated the response to a field from finite fields, and the vibrations at Γ from displacements in r²SCAN+rVV10, for the crystal as our DFT code relaxed it.", "Electronic permittivity ε∞, with the ions held: 10.24 in the plane of a and b and 9.39 along c, with a mean of 9.96. Well below the gap and above the vibrations, the mean gives a refractive index of 3.156, and the birefringence is 0.136, with the lower index for a field along c.", "Born charges in e, as means over directions: Ag +1.00 (principal values +0.76, +1.12 and +1.12), Tb +4.38, Te −2.69 (principal values −3.66, −2.66 and −1.74).", "Static permittivity, with the ions free and the cell held: 18.2 in the plane of a and b and 16.8 along c, with a mean of 17.7. Of the 7.75 that the ions add to the mean, 2.40 comes from the vibration at 118 cm⁻¹ (kinetic energy 49% Tb and 48% Te), 2.15 from that at 108 cm⁻¹ (55% Te and 36% Ag) and 1.94 from that at 146 cm⁻¹ (64% Te and 34% Tb). The lowest vibration that adds 0.1 or more is at 40 cm⁻¹ (42% Ag, 29% Tb and 29% Te), and adds 0.86. The polar vibrations' mean frequency, weighted by what each adds and taken over inverse squares, is 87 cm⁻¹.", "Optical vibrations at Γ, without the longitudinal shift, in cm⁻¹: 40* (×2), 40, 54, 67* (×2), 74*, 79, 102* (×2), 108* (×2), 109, 118*, 128* (×2), 130, 134, 146* (×2), 155*. Those marked * are infrared-active. The lowest one's kinetic energy is 42% Ag, 29% Tb and 29% Te, and the highest one's 98% Te. With the field that a long polar wave brings, the highest frequency in any direction is 172 cm⁻¹, and that vibration's kinetic energy is 57% Te and 42% Tb.", "VASP's response to a field is on a fixed k-mesh, and unlike our DFT code's has no test of its own error. We set its finite fields up to 2.5 times as strong as those from which VASP warns of tunnelling.", "The f projector that our DFT code uses for Tb was set by agreement with VASP, so the two codes aren't wholly independent here."]}], "notes_on_the_results": {"notes": ["The least direct gap is only 1.09 eV in r²SCAN+rVV10, whose gaps are usually too narrow, so the electronic permittivity and the figures that grow with it may be too large. In our tests r²SCAN's ε∞ was 7% above measurement in GaAs, but 29% in Cu₂O, whose band edge has d states.", "Of the 7.87 that the ions add to the mean permittivity, 2.44 comes from the vibration at 118 cm⁻¹ (kinetic energy 49% Tb and 48% Te), 2.14 from that at 109 cm⁻¹ (55% Te and 35% Ag) and 1.99 from that at 146 cm⁻¹ (64% Te and 34% Tb). The lowest vibration that adds 0.1 or more is at 40 cm⁻¹ (42% Ag, 29% Tb and 28% Te), and adds 0.88. The polar vibrations' mean frequency, weighted by what each adds and taken over inverse squares, is 87 cm⁻¹.", "The lowest optical vibration's kinetic energy is 42% Ag, 29% Tb and 28% Te, and the highest one's 98% Te."]}, "run_times": {"this_property": ["Our DFT code, r²SCAN+rVV10 finite-difference Γ-point phonons with their ground state (8 atoms, 90 k-points): 2.0 min on 16 vCPUs (AMD EPYC).", "Our DFT code, r²SCAN DFPT permittivity and Born charges with their ground state (8 atoms, 90 k-points, 1,400-point k-mesh for the field's response in a reduced basis): 2.2 min on 16 vCPUs (AMD EPYC).", "Together these used 67 vCPU-minutes."]}}